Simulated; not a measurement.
{"formula": "SnSeS", "space_group": "Pmn2_1", "property": "spin–orbit splittings at the band edges", "method": {"name": "r²SCAN with spin–orbit coupling", "program": "dft", "known_error": "In our tests on 11 semiconductors with no atom heavier than tellurium, r²SCAN's split-off energies were typically 5% under the measured ones (in Carrier and Wei, arXiv:cond-mat/0403409), while its gaps are usually too narrow, and its spin splittings have had only one test against measurement (Sakano et al., arXiv:1205.3005)."}, "notes": ["The bands, and so the gap, were made self-consistent with spin–orbit coupling, with no atom moved.", "Coordinates of k are in the reciprocal axes of the conventional cell."], "caution": "The crystal's structure or ground state is in some doubt; see the notes after the results.", "structure": {"cell": {"a": 3.745, "b": 6.474, "c": 12.302}, "sites": [["Sn", "2a", 0, 0.0895, 0], ["Sn", "2a", 0, 0.4105, 0.4983], ["Se", "2a", 0, 0.0753, 0.3692], ["Se", "2a", 0, 0.7428, 0.6299], ["S", "2a", 0, 0.4205, 0.8821], ["S", "2a", 0, 0.7558, 0.1158]], "relaxed_in": "r²SCAN+rVV10", "starting_structure": "a calculated one from the Open Quantum Materials Database"}, "values": {"r²SCAN_gap_without_the_coupling_eV": 0.95, "r²SCAN_gap_with_the_coupling_eV": 0.92, "valence_top_at": "zone-boundary point k = (0, 0.5, 0)", "conduction_bottom_at": "near k = (0.49, 0.5, 0)", "valence_spin_splitting_meV": 0, "valence_spin_splitting_coefficient_α_eV_Å": 0.12, "conduction_spin_splitting_meV": 14, "conduction_spin_splitting_coefficient_α_eV_Å": 0.4}, "measured": ["Measured on SnSSe (alloy, P-3m1): band gap 1.59 eV (nanostructure, diffuse reflectance)."], "ground_state": {"method": "r²SCAN+rVV10", "program": "dft", "energy_above_hull_meV_per_atom": 8, "magnetic_order": "none"}, "notes_on_the_results": {"notes": ["Without the coupling, neither edge is a threefold level that lies clear of the other bands, so no split-off energy is given.", "Spins at the valence edge: the band's two branches lie within 1 meV of each other. Near the zone-boundary point k = (0, 0.5, 0) they part by 2αk, with a linear coefficient α of 0.12 eV Å along [1 0 0] and next to nothing across it. The spins keep mostly to one axis, along [0 1 0]. Their component along it makes up 100% of their squared length, with each direction of k weighted by its splitting squared. Rashba's pattern makes up 52% of the spins' squared length, with the same weights.", "Spins at the conduction edge: the band's two branches lie 14 meV apart. The edge lies 0.017 Å⁻¹ from the zone-boundary point k = (0.5, 0.5, 0), where time reversal makes them meet, and 4.2 meV lower than the band there. Near that point they part by 2αk, with a linear coefficient α of 0.40 eV Å along [1 0 0] and next to nothing across it. The spins keep mostly to one axis, along [0 1 0]. Their component along it makes up 100% of their squared length, with each direction of k weighted by its splitting squared. Rashba's pattern makes up 50% of the spins' squared length, with the same weights.", "The remaining notes are on the crystal's structure and ground state.", "The crystal's relaxation moved far from the starting structure.", "At its size, the gap in r²SCAN+rVV10 is typically 20 to 40% too narrow, by our tests, and can be under half the real one."]}, "run_times": {"this_property": ["r²SCAN single point, 2 runs (12 atoms): 26 s (30 k-points) and 62 s (150 k-points) on 4 vCPUs (Intel Xeon).", "r²SCAN single point with band energies (12 atoms, 80 k-points, bands at 99 k-points): 21 s on 16 vCPUs (AMD EPYC).", "r²SCAN single point with band energies, 2 runs (12 atoms, 80 k-points): 36 s (bands at 12 k-points) and 39 s (bands at 7 k-points) on 4 vCPUs (Intel Xeon).", "r²SCAN+SOC single point with band energies (12 atoms, 60 k-points, with a search for the band edges over many further k-points): 78 s on 16 vCPUs (Intel Xeon).", "Together these used 37 vCPU-minutes."]}}